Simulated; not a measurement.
{"formula": "Li2Ti3O7", "space_group": "P2_1/m", "property": "orbital make-up of the electronic states", "method": {"name": "r²SCAN, with Löwdin's projections of the states", "program": "our DFT code", "known_error": "In our tests on 61 crystals, our DFT code and VASP agreed within 0.05 eV on a centre and 1 point on a share nine times in ten, but another choice of orbitals often changes a share by 10 to 60% of itself, and typically moves a centre by 0.1 eV, or by 0.3 for an early metal's d and 0.7 for a metal's p."}, "notes": ["Our DFT code projects the states on free atoms' orbitals, made orthogonal by Löwdin's method, and our own script averages over energy, so counts and shares are approximate.", "A shell's centre is the mean energy of the middle 80% of its filled states, over all its element's atoms, and its marks are the means around their 10% and 90% points. Its count includes its share of the bonds, so a formally empty shell has one too.", "What a shell has below the lowest energy that is counted, as in the 2s bands of N, O and F, is left out, so its count can be short.", "Energies are from the valence-band top, and states are counted down to −12 eV. A shell may have gaps between its marks, so its centre is a mean and needn't be a level. Weight in a distant band can pull a mark far out, and the centre too.", "The shares of the highest filled and the lowest empty state are means over any states that are degenerate with them. Those within 0.3 eV can differ, since a flatter band nearby can outweigh that state.", "The rest of the states lies in shells that aren't named, such as most elements' outer s, or in no orbital, as between the atoms. Most metals' empty p shells aren't projected on, so their neighbours' counts and shares take in part of that weight.", "The remaining notes are on the crystal's structure and ground state.", "In a wide-gap oxide of Ti, V, Nb, Ta, Mo or W, the gap in r²SCAN is typically 0 to 15% below the measured edge of absorption, by our tests."], "caution": "The crystal's structure or ground state is in some doubt; see the notes after the results.", "structure": {"cell": {"a": 7.535, "b": 3.727, "c": 9.363, "beta": 97.35}, "sites": [["Li", "2e", 0.0741, 0.25, 0.0939], ["Li", "2e", 0.9004, 0.25, 0.6751], ["Ti", "2e", 0.2345, 0.25, 0.8416], ["Ti", "2e", 0.3348, 0.25, 0.5322], ["Ti", "2e", 0.4473, 0.25, 0.2211], ["O", "2e", 0.0093, 0.25, 0.8756], ["O", "2e", 0.1465, 0.25, 0.6291], ["O", "2e", 0.2432, 0.25, 0.3366], ["O", "2e", 0.3207, 0.25, 0.051], ["O", "2e", 0.4929, 0.25, 0.7425], ["O", "2e", 0.5944, 0.25, 0.4513], ["O", "2e", 0.6957, 0.25, 0.1641]], "relaxed_in": "r²SCAN", "starting_structure": "a calculated one from the Materials Project"}, "values": {"filled_shells": {"Ti 3d": {"electrons_per_atom": 2.0, "centre_eV": -2.79, "lower_mark_eV": -4.1, "upper_mark_eV": -1.1}, "O 2p": {"electrons_per_atom": 4.9, "centre_eV": -1.98, "lower_mark_eV": -3.9, "upper_mark_eV": -0.4}}, "shares_within_0.3_eV_of_the_valence_band_top_percent": {"O 2p": 94, "Ti 3d": 5, "the rest": 1}, "shares_within_0.3_eV_of_the_conduction_band_bottom_percent": {"Ti 3d": 92, "O 2p": 6, "the rest": 1}, "shares_of_the_highest_filled_state_percent": {"O 2p": 94, "Ti 3d": 5, "the rest": 1}, "shares_of_the_lowest_empty_state_percent": {"Ti 3d": 98, "O 2p": 2}}, "ground_state": {"method": "r²SCAN", "program": "our DFT code", "energy_above_hull_meV_per_atom": 20, "magnetic_order": "none"}, "notes_on_the_results": {"notes": ["The remaining notes are on the crystal's structure and ground state.", "Learned potentials relaxed some other structures of this formula and put them higher, and DFT didn't calculate them, so one may still be lower."]}, "run_times": {"this_property": ["Our DFT code, r²SCAN single point with density of states (24 atoms, 84 k-points, 720-point k-mesh for the density of states): 32 s on 16 vCPUs (AMD EPYC)."]}}